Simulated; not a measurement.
{"formula": "Bi3O3(AsO4)", "space_group": "R3m", "property": "orbital make-up of the electronic states", "method": {"name": "r²SCAN, with Löwdin's projections of the states", "program": "our DFT code", "known_error": "In our tests on 61 crystals, our DFT code and VASP agreed within 0.05 eV on a centre and 1 point on a share nine times in ten, but another choice of orbitals often changes a share by 10 to 60% of itself, and typically moves a centre by 0.1 eV, or by 0.3 for an early metal's d and 0.7 for a metal's p."}, "notes": ["Our DFT code projects the states on free atoms' orbitals, made orthogonal by Löwdin's method, and our own script averages over energy, so counts and shares are approximate.", "A shell's centre is the mean energy of the middle 80% of its filled states, over all its element's atoms, and its marks are the means around their 10% and 90% points. Its count includes its share of the bonds, so a formally empty shell has one too.", "What a shell has below the lowest energy that is counted, as in the 2s bands of N, O and F, is left out, so its count can be short.", "Energies are from the valence-band top, and states are counted down to −12 eV, or −17 for Bi 6s and As 4s. A shell may have gaps between its marks, so its centre is a mean and needn't be a level. Weight in a distant band can pull a mark far out, and the centre too.", "The shares of the highest filled and the lowest empty state are means over any states that are degenerate with them. Those within 0.3 eV can differ, since a flatter band nearby can outweigh that state.", "The rest of the states lies in shells that aren't named, such as most elements' outer s, or in no orbital, as between the atoms.", "These states are calculated without spin–orbit coupling, which would split Bi 6p.", "The remaining notes are on the crystal's structure and ground state.", "With spin–orbit coupling a gap in r²SCAN is usually too narrow, so it needn't be nearer the real one than the gap without."], "structure": {"cell": {"a": 7.977, "c": 9.29}, "sites": [["Bi", "9b", 0.1563, 0.8437, 0], ["As", "3a", 0, 0, 0.6456], ["O", "3a", 0, 0, 0.8309], ["O", "9b", 0.2083, 0.7917, 0.7457], ["O", "9b", 0.2177, 0.7823, 0.2473]], "relaxed_in": "r²SCAN", "starting_structure": "a calculated one, made by putting other elements into a structure from the Materials Project or the Crystallography Open Database and relaxing it with the learned potential PET-OMat"}, "values": {"filled_shells": {"Bi 6s": {"electrons_per_atom": 1.7, "centre_eV": -8.16, "lower_mark_eV": -10.2, "upper_mark_eV": -0.8}, "Bi 6p": {"electrons_per_atom": 1.3, "centre_eV": -3.66, "lower_mark_eV": -6.0, "upper_mark_eV": -1.4}, "As 4s": {"electrons_per_atom": 0.5, "centre_eV": -8.95, "lower_mark_eV": -10.2, "upper_mark_eV": -7.4}, "As 4p": {"electrons_per_atom": 1.2, "centre_eV": -5.21, "lower_mark_eV": -5.8, "upper_mark_eV": -3.4}, "O 2p": {"electrons_per_atom": 5.0, "centre_eV": -2.72, "lower_mark_eV": -6.4, "upper_mark_eV": -0.8}}, "shares_within_0.3_eV_of_the_valence_band_top_percent": {"O 2p": 73, "Bi 6s": 17, "Bi 6p": 7, "the rest": 2}, "shares_within_0.3_eV_of_the_conduction_band_bottom_percent": {"Bi 6p": 66, "O 2p": 14, "As 4s": 3, "Bi 6s": 2, "As 4p": 1, "the rest": 13}, "shares_of_the_highest_filled_state_percent": {"O 2p": 71, "Bi 6s": 19, "Bi 6p": 8, "the rest": 2}, "shares_of_the_lowest_empty_state_percent": {"Bi 6p": 66, "O 2p": 12, "As 4s": 5, "Bi 6s": 3, "the rest": 13}}, "ground_state": {"method": "r²SCAN", "program": "our DFT code", "energy_above_hull_meV_per_atom": 57, "magnetic_order": "none"}, "notes_on_the_results": {"notes": ["The remaining notes are on the crystal's structure and ground state.", "Without spin–orbit coupling, a wide gap in r²SCAN of an oxide of Bi is typically within about 10% of the measured edge of absorption."]}, "run_times": {"this_property": ["Our DFT code, r²SCAN single point with density of states (11 atoms, 5×5×5 k-mesh, 10×10×10 k-mesh for the density of states): 27 s on 16 vCPUs (AMD EPYC)."]}}